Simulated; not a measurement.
{"material": "amorphous SiO₂/largely crystalline HfO₂ with an oxide layer of 50% Ta and 50% V", "family": "dipole layers between amorphous silica and largely crystalline hafnia", "design": {"dopant": "Ta", "codopant": "V", "share": 50}, "added_cations_1e14_per_cm2": {"Ta": 3.63, "V": 3.63}, "method": "Learned potentials made this structure. NEP89 quenched the two films, and PET-MAD relaxed them, and then, with every mass set to 25 u, melted the middle of the stack at 5000 K, held it at 3200 K for 4.5 ps, cooled it to 1400 K in 9 ps and then to 100 K, and relaxed it. r²SCAN at 500 eV (PAW, Γ point, dipole correction) then relaxed it for up to 12 steps, towards 0.12 eV/Å. Atoms tagged 0 stayed where the potentials put them, and those tagged 2 moved as one body. The undoped stacks' and crystalline oxides' values were calculated beforehand in the DFT code, with the same PAW files. A threshold shift is the vacuum step of a blank, which is the same stack with a layer of HfO₂, less this stack's.", "check_against_measurements": "This method missed its check: for six elements, differences between mean shifts were 0.32 V off, where 0.25 was allowed and predicting no change gives 0.44. That supports a large change's direction, and not its size. The other quantities are unchecked. No measured shift was compared for V.", "limits": "There is no silicon channel, gate metal or fixed charge, and the layer was put at the interface by hand. The potentials have no explicit long-range electrostatics. PET-MAD's energies favour large dipoles more than r²SCAN's do, so it probably exaggerates differences between layers. The slab's free faces can set its gap. The melt's height is fixed by an assumed volume for each oxide, which the added thickness mostly repeats.", "note": "This is one small glass. Its step scatters from glass to glass by 0.6 to 1.2 V, depending on the layer, so only the mean of many is a prediction. A state's shares are as the DFT code divides it among the atoms, and another division would give other shares.", "zero_of_the_shifts": "The blank only adds HfO₂ to HfO₂, which should shift nothing, yet its vacuum step lies 0.26 ± 0.05 V from that of the stack with no layer, for an unknown cause. So the zero of these shifts is unsure by about that much, and those from the blank were mostly more negative than the measured ones.", "threshold_shift_of_all_cells_V": {"mean": -0.324, "standard_error": 0.056, "cells": 124, "mean_from_the_stack_with_no_layer": -0.07}, "r2SCAN": {"vacuum_step_hafnia_less_silica_eV": -1.036, "slab_gap_eV": 1.69, "highest_filled_state_shares": {"O": 0.93, "Si": 0.07, "Hf": 0.0, "Ta": 0.0, "V": 0.0}, "lowest_empty_state_shares": {"O": 0.27, "Si": 0.02, "Hf": 0.0, "Ta": 0.0, "V": 0.71}, "threshold_shift_V": -0.609, "largest_force_left_eV_per_angstrom": 0.499, "dopants": {"Ta": {"effective_coordination_number": 4.74, "oxygen_bond_angstrom": 1.921, "share_of_its_oxygens_on_Si": 0.21, "share_of_its_oxygens_on_Hf": 0.58}, "V": {"effective_coordination_number": 4.06, "oxygen_bond_angstrom": 1.753, "share_of_its_oxygens_on_Si": 0.17, "share_of_its_oxygens_on_Hf": 0.5}}, "Si_O_Si_bridges": 43, "oxygens_on_one_Si": 9, "O_O_bonds": 0}, "structure_from_the_learned_potentials": {"cell_angstrom": [10.5, 10.5, 30.0], "elements": "O Si Si O O Si Si O O Si O O Si O O O O O Si O O O O O O O O O Si O O Si O O O Si Si O O O Si O O O Si O O Si O O Si Si Si O Si O O O O Si O O Si Si Si O Si Si O O O O O O Hf O Hf Hf O O O O Hf Hf O Hf O O O O O O Hf Hf O O Hf Hf O O Hf O O Hf Hf O O O O Hf Hf O O Hf O O Hf O O O O O Hf O O Hf O Hf O Hf O O O O Hf O O O Hf O O O O Hf O O O Ta V O O O O Ta O O V V O O O Ta O V Ta O O O O O O O", "tags": "0111010000010110100011110101010100000000111101111010001110010101110110011122112221212211122212112211221222211112112111221212121112222212112211211111111111111111111111111111", "positions_angstrom": [[0.079, 10.281, 7.728], [8.958, 3.925, 11.189], [7.158, 6.057, 10.302], [1.483, 3.314, 9.789], [1.404, 2.57, 7.524], [6.962, 3.511, 9.094], [5.028, 10.358, 7.092], [2.867, 2.865, 5.414], [10.083, 4.404, 7.747], [9.795, 4.608, 6.136], [2.537, 8.238, 8.496], [9.27, 2.523, 11.963], [1.362, 2.436, 5.902], [6.426, 0.231, 18.938], [2.953, 0.697, 9.718], [9.0, 10.304, 5.568], [9.798, 7.713, 11.912], [5.268, 10.115, 8.671], [1.043, 3.939, 8.324], [8.203, 4.44, 5.785], [8.722, 9.393, 9.744], [5.975, 6.956, 10.918], [10.257, 0.281, 16.596], [0.654, 9.045, 10.115], [4.459, 1.349, 6.788], [9.743, 10.334, 11.994], [0.972, 0.906, 5.512], [4.062, 8.664, 10.437], [0.024, 10.211, 6.09], [3.642, 6.901, 12.153], [4.045, 9.175, 6.559], [5.128, 2.097, 11.249], [6.815, 3.069, 7.568], [0.403, 8.743, 5.569], [2.076, 5.134, 7.929], [9.358, 0.05, 8.78], [3.682, 5.298, 8.151], [0.218, 3.483, 5.375], [10.279, 6.094, 5.686], [7.656, 1.917, 5.449], [4.362, 7.076, 10.707], [10.158, 4.912, 11.54], [8.577, 6.525, 9.988], [3.63, 2.721, 11.16], [0.621, 7.326, 6.309], [3.877, 5.856, 9.715], [5.831, 2.623, 12.626], [4.276, 10.204, 9.98], [5.056, 0.478, 11.196], [2.228, 7.192, 6.098], [0.286, 6.402, 11.667], [4.264, 2.882, 6.26], [7.805, 0.562, 6.314], [8.265, 0.832, 7.859], [10.172, 1.28, 11.384], [6.035, 2.552, 9.998], [6.439, 5.034, 9.26], [6.435, 10.212, 6.31], [4.238, 3.925, 7.517], [8.65, 4.862, 15.461], [4.31, 6.599, 7.397], [1.165, 6.607, 10.302], [3.308, 7.849, 7.107], [2.308, 2.045, 10.483], [1.125, 7.803, 9.176], [9.947, 1.184, 9.787], [7.058, 3.302, 5.997], [9.761, 9.041, 10.986], [9.16, 6.019, 14.452], [5.545, 3.432, 5.38], [0.199, 7.421, 7.894], [1.258, 1.535, 11.62], [10.432, 5.738, 18.578], [3.142, 6.262, 17.287], [4.234, 3.698, 23.099], [0.352, 3.701, 24.573], [5.575, 9.0, 20.49], [0.699, 4.452, 17.218], [5.649, 5.453, 22.616], [3.12, 5.448, 22.811], [2.794, 0.197, 24.621], [7.838, 8.469, 16.923], [6.897, 1.947, 24.199], [0.429, 5.266, 20.539], [8.371, 5.448, 22.811], [6.898, 8.947, 24.199], [3.026, 8.93, 17.199], [4.255, 2.058, 18.813], [4.31, 7.499, 20.838], [8.043, 7.197, 24.623], [5.603, 3.701, 24.571], [5.647, 1.951, 22.614], [3.292, 3.908, 19.496], [1.649, 8.946, 24.201], [9.24, 8.804, 14.527], [9.633, 3.753, 20.92], [1.648, 5.447, 24.202], [4.235, 7.198, 23.1], [10.048, 7.174, 20.832], [5.132, 8.275, 18.528], [1.648, 1.947, 24.199], [0.352, 0.201, 24.572], [6.894, 3.19, 19.743], [9.486, 3.698, 23.099], [9.484, 7.2, 23.099], [0.352, 7.203, 24.575], [0.398, 1.952, 22.616], [9.707, 9.099, 18.868], [9.646, 0.211, 20.992], [8.822, 7.23, 18.379], [3.342, 7.295, 19.0], [3.121, 8.947, 22.811], [4.4, 3.41, 21.011], [6.827, 4.554, 18.351], [8.044, 0.197, 24.622], [7.454, 2.953, 17.154], [4.859, 8.953, 16.632], [8.834, 1.181, 18.804], [2.793, 7.195, 24.624], [3.12, 1.95, 22.81], [3.354, 5.465, 14.862], [8.37, 8.949, 22.811], [1.249, 9.864, 17.66], [2.794, 3.697, 24.625], [1.787, 8.432, 19.335], [9.484, 0.199, 23.098], [7.154, 0.359, 21.166], [5.678, 1.836, 20.479], [5.631, 5.837, 16.313], [4.233, 0.199, 23.098], [5.602, 0.202, 24.572], [0.399, 5.453, 22.617], [8.37, 1.949, 22.809], [5.602, 7.201, 24.575], [0.336, 9.078, 20.517], [0.399, 8.951, 22.615], [5.469, 5.289, 13.28], [1.134, 0.403, 19.409], [6.899, 5.447, 24.201], [5.649, 8.951, 22.616], [2.394, 5.706, 19.932], [7.557, 8.622, 19.887], [8.044, 3.697, 24.624], [10.46, 1.986, 20.107], [7.493, 4.059, 14.618], [7.548, 4.722, 11.726], [4.477, 0.112, 20.925], [3.199, 7.075, 13.96], [8.95, 9.487, 16.044], [4.55, 3.325, 16.028], [0.801, 5.886, 15.849], [2.508, 3.671, 17.501], [4.531, 8.07, 14.831], [0.138, 7.275, 14.813], [1.48, 3.355, 20.181], [4.929, 0.405, 16.428], [7.916, 10.349, 19.717], [4.202, 5.105, 16.476], [2.241, 0.982, 16.834], [10.368, 2.813, 18.129], [10.456, 8.25, 16.602], [3.856, 1.845, 16.997], [7.577, 6.088, 19.3], [6.532, 4.148, 13.167], [8.947, 1.927, 16.991], [8.016, 0.508, 15.96], [1.104, 6.438, 13.097], [8.309, 5.537, 16.906], [8.482, 3.508, 9.701], [9.728, 3.613, 15.857], [1.824, 8.238, 14.575], [4.834, 4.818, 18.459]]}, "structure_after_r2SCAN": {"cell_angstrom": [10.5, 10.5, 30.0], "elements": "O Si Si O O Si Si O O Si O O Si O O O O O Si O O O O O O O O O Si O O Si O O O Si Si O O O Si O O O Si O O Si O O Si Si Si O Si O O O O Si O O Si Si Si O Si Si O O O O O O Hf O Hf Hf O O O O Hf Hf O Hf O O O O O O Hf Hf O O Hf Hf O O Hf O O Hf Hf O O O O Hf Hf O O Hf O O Hf O O O O O Hf O O Hf O Hf O Hf O O O O Hf O O O Hf O O O O Hf O O O Ta V O O O O Ta O O V V O O O Ta O V Ta O O O O O O O", "tags": "0111010000010110100011110101010100000000111101111010001110010101110110011122112221212211122212112211221222211112112111221212121112222212112211211111111111111111111111111111", "positions_angstrom": [[0.079, 10.281, 7.728], [8.934, 3.843, 11.154], [7.113, 5.97, 10.317], [1.467, 3.288, 9.782], [1.404, 2.57, 7.524], [6.913, 3.426, 9.106], [5.028, 10.358, 7.092], [2.867, 2.865, 5.414], [10.083, 4.404, 7.747], [9.795, 4.608, 6.136], [2.537, 8.238, 8.496], [9.258, 2.474, 11.98], [1.362, 2.436, 5.902], [6.385, -1.075, 18.541], [2.928, 0.643, 9.713], [9.0, 10.304, 5.568], [9.71, 7.638, 11.77], [5.268, 10.115, 8.671], [1.043, 3.939, 8.324], [8.203, 4.44, 5.785], [8.726, 9.378, 9.722], [5.963, 6.888, 10.958], [10.284, -0.554, 16.594], [0.665, 9.04, 10.114], [4.459, 1.349, 6.788], [9.742, 10.288, 12.002], [0.972, 0.906, 5.512], [4.057, 8.599, 10.445], [0.024, 10.211, 6.09], [3.658, 6.824, 12.231], [4.045, 9.175, 6.559], [5.084, 2.017, 11.202], [6.815, 3.069, 7.568], [0.403, 8.743, 5.569], [2.076, 5.134, 7.929], [9.358, 0.05, 8.78], [3.682, 5.298, 8.151], [0.218, 3.483, 5.375], [10.279, 6.094, 5.686], [7.656, 1.917, 5.449], [4.342, 7.02, 10.77], [10.143, 4.837, 11.386], [8.511, 6.399, 9.886], [3.612, 2.681, 11.124], [0.621, 7.326, 6.309], [3.857, 5.839, 9.727], [5.794, 2.578, 12.555], [4.252, 10.139, 9.975], [5.003, 0.404, 11.213], [2.228, 7.192, 6.098], [0.206, 6.348, 11.565], [4.264, 2.882, 6.26], [7.805, 0.562, 6.314], [8.265, 0.832, 7.859], [10.17, 1.239, 11.403], [5.992, 2.408, 9.937], [6.345, 4.918, 9.343], [6.435, 10.212, 6.31], [4.238, 3.925, 7.517], [8.62, 4.182, 15.5], [4.31, 6.599, 7.397], [1.16, 6.588, 10.264], [3.308, 7.849, 7.107], [2.285, 2.007, 10.462], [1.128, 7.804, 9.168], [9.947, 1.162, 9.804], [7.058, 3.302, 5.997], [9.758, 9.022, 10.961], [9.174, 5.396, 14.582], [5.545, 3.432, 5.38], [0.199, 7.421, 7.894], [1.253, 1.509, 11.625], [10.378, 4.806, 18.467], [3.049, 5.352, 17.195], [4.161, 2.768, 22.948], [0.279, 2.771, 24.423], [5.559, 8.02, 20.388], [0.71, 3.603, 17.092], [5.576, 4.523, 22.465], [3.046, 4.518, 22.66], [2.721, -0.733, 24.471], [7.815, 7.631, 16.874], [6.824, 1.018, 24.049], [0.422, 4.335, 20.408], [8.298, 4.519, 22.66], [6.825, 8.017, 24.049], [3.423, 8.241, 17.458], [4.226, 1.171, 18.667], [4.17, 6.614, 20.736], [7.97, 6.267, 24.472], [5.53, 2.771, 24.42], [5.574, 1.021, 22.463], [3.229, 3.034, 19.344], [1.576, 8.016, 24.05], [9.372, 8.048, 14.52], [9.592, 2.819, 20.764], [1.575, 4.517, 24.051], [4.162, 6.269, 22.95], [9.981, 6.264, 20.615], [5.302, 7.068, 18.525], [1.575, 1.018, 24.048], [0.279, -0.729, 24.422], [6.833, 2.205, 19.618], [9.412, 2.768, 22.948], [9.411, 6.27, 22.949], [0.279, 6.273, 24.425], [0.324, 1.022, 22.465], [9.5, 8.265, 18.82], [9.612, -0.686, 20.85], [8.746, 6.262, 18.523], [3.343, 6.455, 18.821], [3.048, 8.017, 22.66], [4.33, 2.513, 20.871], [6.771, 3.648, 18.316], [7.971, -0.733, 24.471], [7.429, 2.134, 17.03], [5.385, 8.348, 16.915], [8.707, 0.304, 18.673], [2.72, 6.265, 24.473], [3.047, 1.02, 22.659], [3.463, 4.934, 14.726], [8.297, 8.019, 22.66], [1.445, 8.987, 17.477], [2.721, 2.768, 24.474], [1.63, 7.466, 19.056], [9.411, -0.731, 22.947], [7.071, -0.589, 20.833], [5.542, 0.949, 20.356], [5.641, 5.039, 16.268], [4.16, -0.731, 22.948], [5.529, -0.727, 24.421], [0.326, 4.523, 22.466], [8.297, 1.02, 22.659], [5.528, 6.272, 24.424], [0.302, 8.204, 20.338], [0.326, 8.022, 22.464], [5.576, 5.233, 13.373], [1.114, -0.534, 19.24], [6.826, 4.517, 24.05], [5.576, 8.022, 22.466], [2.341, 4.817, 19.761], [7.536, 7.595, 19.902], [7.971, 2.767, 24.473], [10.416, 1.078, 19.971], [7.41, 3.551, 14.594], [7.558, 4.652, 11.74], [4.457, -0.829, 20.738], [3.585, 6.692, 14.143], [9.014, 8.651, 16.045], [4.482, 2.593, 15.83], [0.914, 4.986, 15.68], [2.458, 2.729, 17.392], [4.924, 7.521, 15.088], [0.28, 6.509, 14.84], [1.454, 2.438, 20.078], [5.086, -0.242, 16.341], [7.886, 9.308, 19.467], [4.203, 4.331, 16.317], [2.338, 0.076, 16.541], [10.354, 1.932, 18.014], [10.562, 7.46, 16.602], [3.869, 1.059, 16.817], [7.556, 5.052, 19.414], [6.565, 4.014, 13.16], [8.92, 1.083, 16.914], [8.049, -0.36, 15.888], [0.962, 6.288, 13.012], [8.217, 4.765, 16.961], [8.429, 3.395, 9.692], [9.663, 2.896, 15.793], [2.088, 7.493, 14.92], [4.79, 3.92, 18.329]]}, "run_times": ["melt and quench of 2 cells with the learned potential PET-MAD, 64 runs (172 atoms): 1,992 to 7,139 s each on 4 vCPUs (AMD EPYC, Intel Xeon).", "r²SCAN relaxation, 128 runs (172 atoms): 123 to 1,000 s each on 16 vCPUs (AMD EPYC, Intel Xeon).", "HSE06 single point, 4 runs (172 atoms): 624 to 1,039 s each on 16 vCPUs (AMD EPYC, Intel Xeon)."]}